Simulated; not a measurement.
{"formula": "Ta", "space_group": "Im-3m", "property": "relaxed structure and ground state", "method": {"name": "r²SCAN", "program": "VASP 6.6.1", "in_general": "The crystal is relaxed with density functional theory in VASP, a plane-wave PAW code, using r²SCAN, a meta-GGA functional, with spin. DFT starts from a learned potential's guess (PET-MAD or PET-OMat) where that lies near the starting structure, and from the starting structure too where the guess goes far. A few collinear magnetic orders are tried wherever a moment survives, and the relaxation keeps the starting symmetry unless such an order lowers it. All this is at 0 K, for perfectly ordered crystals, without zero-point energy, spin–orbit coupling, a Hubbard U or long-range dispersion forces. VASP gives the energies, forces and stresses, and our own optimiser moves the atoms and the cell, with the stress corrected for the finite cutoff."}, "values": {"volume_Å3_per_atom": 18.02, "density_g_per_cm3": 16.67, "formation_energy_eV_per_atom": -0.001, "cohesive_energy_eV_per_atom": 7.9, "band_gap_eV": 0.0, "magnetic_order": "none"}, "structure": {"cell": {"a": 3.303}, "sites": [["Ta", "2a", 0, 0, 0]], "relaxed_in": "r²SCAN", "starting_structure": "a measured one from the Crystallography Open Database", "before_relaxation": {"space_group": "Im-3m", "cell": {"a": 3.303}, "sites": [["Ta", "2a", 0, 0, 0]]}}, "measured": ["Measured at an unlisted temperature: a = 3.303 Å (Mueller, Scripta Metallurgica, 1977; COD 1541266). The relaxed volume is the same."], "notes_on_the_results": {"notes": ["Relaxed Ta: space group Im-3m, 1 atom in the primitive cell, 18.02 Å³ per atom, 16.67 g/cm³", "Neighbours: Ta has 14 Ta (8 at 2.86 and 6 at 3.30 Å).", "Formation energy: −0.001 eV per atom, from bcc Ta (space group Im-3m).", "Magnetism: no moments. No lower state came from starting with parallel or opposed spins.", "Band gap (r²SCAN): none, so it is a metal. The density of states at the Fermi level, averaged over about 0.1 eV, is 1.24 per eV per atom."]}, "run_times": {"this_calculation": ["VASP, r²SCAN single point, 6 runs (light settings): from 13 s (1 atom, 2,048 k-points) to 60 s (2 atoms, 1,024 k-points, spin-polarised) on 4 vCPUs (Intel Xeon), summing to 2.5 min.", "The learned potential PET-OMat, finite-difference Hessian to precondition DFT's relaxation, 2 runs (1 atom): 11 to 12 s each on 4 vCPUs (AMD EPYC).", "VASP, r²SCAN relaxation, 2 runs (1 atom, 2 steps): 34 s (14×14×14 k-mesh) and 49 s (19×19×19 k-mesh) on 4 vCPUs (Intel Xeon).", "VASP, r²SCAN single point with band energies (1 atom, 14×14×14 k-mesh, bands at 198 k-points): 24 s on 4 vCPUs (Intel Xeon).", "Together these used 19 vCPU-minutes."]}}